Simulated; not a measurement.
{"series": "Grain boundaries in Hf (hcp): symmetric tilt about [0001]", "what_changes": "the tilt angle, which is 0° on (11-20)", "about": "These values are gathered from the members' own records, and the series may have further members that aren't given here. A pair of members is compared in the methods that have both. The methods disagree on it if two put it in opposite orders, each by more than any stated margin, and it's otherwise too close to tell if one is within that margin. Signs are counted likewise. A percentage is null where the mean size is within the margin. Agreement between methods doesn't show that they're right.", "quantities": [{"quantity": "the boundary's energy, in J/m²", "methods_and_checks": ["DFT at 0 K in the DFT code, on the lowest form that a search with potentials found, but for any that was set aside. r²SCAN relaxed it, and PBEsol and RPBE are single points, scaled to their own bulk volumes. The parted faces keep the boundary's repeat, with no larger reconstruction, and may keep part of the boundary. This sort missed its lab check, of clean boundaries in metals. The median of three of our higher-energy boundaries stood for a polycrystal. The energies were measured hot, and ours are at 0 K. Works of separation are unchecked."], "members": [{"member": "13.2°, Σ19 (32-50)[0001] symmetric tilt boundary", "note": "With all its atoms free, the cleaved cell's thin grains or its second boundary changed, and r²SCAN's work of separation was 2.82 J/m². So the half of it around that boundary was held, which can leave the work a few per cent high. The grains are distorted even in their middles (an atom's neighbours lie up to 0.25 Å from their places), so the two boundaries interact. ", "r²SCAN": 0.624, "PBEsol": 0.577, "RPBE": 0.575}, {"member": "21.8°, Σ7 (21-30)[0001] symmetric tilt boundary", "note": "With all its atoms free, the cleaved cell's thin grains or its second boundary changed, and r²SCAN's work of separation was 3.29 J/m². So the half of it around that boundary was held, which can leave the work a few per cent high. The grains are distorted even in their middles (an atom's neighbours lie up to 0.14 Å from their places), so the two boundaries interact. ", "r²SCAN": 0.731, "PBEsol": 0.694, "RPBE": 0.687}, {"member": "32.2°, Σ13 (31-40)[0001] symmetric tilt boundary", "note": "With all its atoms free, the cleaved cell's thin grains or its second boundary changed, and r²SCAN's work of separation was 3.12 J/m². So the half of it around that boundary was held, which can leave the work a few per cent high. The grains are distorted even in their middles (an atom's neighbours lie up to 0.17 Å from their places), so the two boundaries interact. 53% of the cell's atoms fit neither grain, so this is a wide layer, perhaps of another phase, whose energy needn't be a sharp boundary's and may depend on the cell.", "r²SCAN": 0.779, "PBEsol": 0.722, "RPBE": 0.742}, {"member": "38.2°, Σ7 (41-50)[0001] symmetric tilt boundary", "note": "Few or none of the search's random starts led straight to this form, so a lower one may well exist. With all its atoms free, the cleaved cell's thin grains or its second boundary changed, and r²SCAN's work of separation was 2.59 J/m². So the half of it around that boundary was held, which can leave the work a few per cent high. The grains are distorted even in their middles (an atom's neighbours lie up to 0.33 Å from their places), so the two boundaries interact. 75% of the cell's atoms fit neither grain, so this is a wide layer, perhaps of another phase, whose energy needn't be a sharp boundary's and may depend on the cell.", "r²SCAN": 0.77, "PBEsol": 0.725, "RPBE": 0.723}], "agreement": {"margin": 0.02, "all methods": {"on_each_member's_sign": {"agree": 4, "disagree": 0}, "on_each_pair's_order": {"agree": 5, "disagree": 0, "too_close_to_tell": 1}}, "PBEsol against r²SCAN": {"on_each_member's_sign": {"agree": 4, "disagree": 0}, "on_each_pair's_order": {"agree": 5, "disagree": 0, "too_close_to_tell": 1}, "mean_difference": -0.0465, "mean_absolute_difference_as_percent_of_the_mean_size": 6.4, "mean_absolute_difference_in_changes_between_members_as_percent_of_their_mean_size": 12.3}, "RPBE against r²SCAN": {"on_each_member's_sign": {"agree": 4, "disagree": 0}, "on_each_pair's_order": {"agree": 5, "disagree": 0, "too_close_to_tell": 1}, "mean_difference": -0.0443, "mean_absolute_difference_as_percent_of_the_mean_size": 6.1, "mean_absolute_difference_in_changes_between_members_as_percent_of_their_mean_size": 7.7}}}, {"quantity": "the work of separation, in J/m²", "methods_and_checks": ["DFT at 0 K in the DFT code, on the lowest form that a search with potentials found, but for any that was set aside. r²SCAN relaxed it, and PBEsol and RPBE are single points, scaled to their own bulk volumes. The parted faces keep the boundary's repeat, with no larger reconstruction, and may keep part of the boundary. This sort missed its lab check, of clean boundaries in metals. The median of three of our higher-energy boundaries stood for a polycrystal. The energies were measured hot, and ours are at 0 K. Works of separation are unchecked."], "members": [{"member": "13.2°, Σ19 (32-50)[0001] symmetric tilt boundary", "note": "With all its atoms free, the cleaved cell's thin grains or its second boundary changed, and r²SCAN's work of separation was 2.82 J/m². So the half of it around that boundary was held, which can leave the work a few per cent high. The grains are distorted even in their middles (an atom's neighbours lie up to 0.25 Å from their places), so the two boundaries interact. ", "r²SCAN": 3.55, "PBEsol": 3.66, "RPBE": 3.02}, {"member": "21.8°, Σ7 (21-30)[0001] symmetric tilt boundary", "note": "With all its atoms free, the cleaved cell's thin grains or its second boundary changed, and r²SCAN's work of separation was 3.29 J/m². So the half of it around that boundary was held, which can leave the work a few per cent high. The grains are distorted even in their middles (an atom's neighbours lie up to 0.14 Å from their places), so the two boundaries interact. ", "r²SCAN": 3.47, "PBEsol": 3.57, "RPBE": 2.94}, {"member": "32.2°, Σ13 (31-40)[0001] symmetric tilt boundary", "note": "With all its atoms free, the cleaved cell's thin grains or its second boundary changed, and r²SCAN's work of separation was 3.12 J/m². So the half of it around that boundary was held, which can leave the work a few per cent high. The grains are distorted even in their middles (an atom's neighbours lie up to 0.17 Å from their places), so the two boundaries interact. 53% of the cell's atoms fit neither grain, so this is a wide layer, perhaps of another phase, whose energy needn't be a sharp boundary's and may depend on the cell.", "r²SCAN": 3.51, "PBEsol": 3.61, "RPBE": 2.95}, {"member": "38.2°, Σ7 (41-50)[0001] symmetric tilt boundary", "note": "Few or none of the search's random starts led straight to this form, so a lower one may well exist. With all its atoms free, the cleaved cell's thin grains or its second boundary changed, and r²SCAN's work of separation was 2.59 J/m². So the half of it around that boundary was held, which can leave the work a few per cent high. The grains are distorted even in their middles (an atom's neighbours lie up to 0.33 Å from their places), so the two boundaries interact. 75% of the cell's atoms fit neither grain, so this is a wide layer, perhaps of another phase, whose energy needn't be a sharp boundary's and may depend on the cell.", "r²SCAN": 3.44, "PBEsol": 3.52, "RPBE": 2.9}], "agreement": {"margin": 0.04, "all methods": {"on_each_member's_sign": {"agree": 4, "disagree": 0}, "on_each_pair's_order": {"agree": 3, "disagree": 0, "too_close_to_tell": 3}}, "PBEsol against r²SCAN": {"on_each_member's_sign": {"agree": 4, "disagree": 0}, "on_each_pair's_order": {"agree": 3, "disagree": 0, "too_close_to_tell": 3}, "mean_difference": 0.0975, "mean_absolute_difference_as_percent_of_the_mean_size": 2.8, "mean_absolute_difference_in_changes_between_members_as_percent_of_their_mean_size": 24.3}, "RPBE against r²SCAN": {"on_each_member's_sign": {"agree": 4, "disagree": 0}, "on_each_pair's_order": {"agree": 3, "disagree": 0, "too_close_to_tell": 3}, "mean_difference": -0.54, "mean_absolute_difference_as_percent_of_the_mean_size": 15.5, "mean_absolute_difference_in_changes_between_members_as_percent_of_their_mean_size": 27.0}}}, {"quantity": "the excess volume, in Å³/Å²", "methods_and_checks": ["DFT at 0 K in the DFT code, on the lowest form that a search with potentials found, but for any that was set aside. r²SCAN relaxed it, and PBEsol and RPBE are single points, scaled to their own bulk volumes. The parted faces keep the boundary's repeat, with no larger reconstruction, and may keep part of the boundary. This sort missed its lab check, of clean boundaries in metals. The median of three of our higher-energy boundaries stood for a polycrystal. The energies were measured hot, and ours are at 0 K. Works of separation are unchecked."], "members": [{"member": "13.2°, Σ19 (32-50)[0001] symmetric tilt boundary", "note": "With all its atoms free, the cleaved cell's thin grains or its second boundary changed, and r²SCAN's work of separation was 2.82 J/m². So the half of it around that boundary was held, which can leave the work a few per cent high. The grains are distorted even in their middles (an atom's neighbours lie up to 0.25 Å from their places), so the two boundaries interact. ", "r²SCAN": 0.04}, {"member": "21.8°, Σ7 (21-30)[0001] symmetric tilt boundary", "note": "With all its atoms free, the cleaved cell's thin grains or its second boundary changed, and r²SCAN's work of separation was 3.29 J/m². So the half of it around that boundary was held, which can leave the work a few per cent high. The grains are distorted even in their middles (an atom's neighbours lie up to 0.14 Å from their places), so the two boundaries interact. ", "r²SCAN": 0.06}, {"member": "32.2°, Σ13 (31-40)[0001] symmetric tilt boundary", "note": "With all its atoms free, the cleaved cell's thin grains or its second boundary changed, and r²SCAN's work of separation was 3.12 J/m². So the half of it around that boundary was held, which can leave the work a few per cent high. The grains are distorted even in their middles (an atom's neighbours lie up to 0.17 Å from their places), so the two boundaries interact. 53% of the cell's atoms fit neither grain, so this is a wide layer, perhaps of another phase, whose energy needn't be a sharp boundary's and may depend on the cell.", "r²SCAN": 0.12}, {"member": "38.2°, Σ7 (41-50)[0001] symmetric tilt boundary", "note": "Few or none of the search's random starts led straight to this form, so a lower one may well exist. With all its atoms free, the cleaved cell's thin grains or its second boundary changed, and r²SCAN's work of separation was 2.59 J/m². So the half of it around that boundary was held, which can leave the work a few per cent high. The grains are distorted even in their middles (an atom's neighbours lie up to 0.33 Å from their places), so the two boundaries interact. 75% of the cell's atoms fit neither grain, so this is a wide layer, perhaps of another phase, whose energy needn't be a sharp boundary's and may depend on the cell.", "r²SCAN": 0.14}]}]}